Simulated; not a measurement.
{"formula": "Na4Zr5O12", "space_group": "P-3m1", "property": "relaxed structure and formation energy", "method": {"name": "r²SCAN", "program": "dft", "known_error": "On oxides and halides in our tests, it missed measured formation enthalpies by 0.07 eV per atom and volumes by 1% on average. Its competing phases and elements may have used any of our builds. Put on one zero, their energies agreed within 0.13 meV per atom in nine of ten, but about one magnetic run in fifty ended in another state."}, "notes": ["A learned potential took the relaxation's first steps, and DFT finished it. No distortion of lower symmetry was looked for, except any that an order of spins or orbitals brings, so the crystal may be unstable against one.", "The hull is built from a list of measured and predicted phases of these elements, in the same method. Most of those were relaxed by a learned potential and then loosely by DFT, which in a few left the potential's cell as it was.", "In our tests the cohesive energies of 22 transition metals missed by 0.4 eV per atom on average, and a compound carries its elements' errors in proportion.", "A label such as Na1 counts that element's sites, in the structure's order.", "The formation energy is relative to bcc Na, ω-Zr (lower in r²SCAN than its usual form) and O₂ molecules.", "Our list of phases has no other structure of this formula, so none was compared.", "The gap in r²SCAN is typically 20 to 30% too narrow, by our tests."], "values": {"formation_energy_eV_per_atom": -3.117, "energy_above_hull_meV_per_atom": 91, "cohesive_energy_eV_per_atom": 6.3, "band_gap_eV": 3.04, "gap_is_direct": true, "least_direct_gap_eV": 3.04, "density_g_per_cm3": 4.1, "volume_Å3_per_atom": 14.27, "magnetic_order": "none", "dimensions_of_bonding": 3, "is_polar": false, "nearest_neighbours_Å": {"Zr–O": 1.98, "Na–O": 2.4}, "neighbours": {"Na1": "9 O (3 at 2.40 and 6 at 3.02 Å) and 1 Zr at 3.03 Å", "Na2": "9 O (3 at 2.71 and 6 at 2.91 Å)", "Zr1": "6 O at 2.08 Å [ZrO₆ octahedron, angles 86 to 94°]", "Zr2": "6 O (3 at 2.03 and 3 at 2.21 Å) [ZrO₆ trigonal prism]", "Zr3": "6 O (3 at 1.98 and 3 at 2.25 Å) [ZrO₆ octahedron, uneven bonds, angles 74 to 95°]", "O1": "2 Zr at 1.98 and 2.08 Å (174° apart) and 4 Na (1 at 2.40, 1 at 2.71 and 2 at 2.91 Å)", "O2": "3 Zr (1 at 2.03, 1 at 2.21 and 1 at 2.25 Å) and 2 Na at 3.02 Å"}, "shortest_distances_of_other_pairs_Å": {"Zr–Zr": 3.18, "Na–Na": 3.73}, "lowest_mixture_of_other_formulas": [{"formula": "Na2ZrO3", "space_group": "C2/c", "share_of_atoms": 0.571, "formation_energy_eV_per_atom": -2.808, "structure_is_from": "the Materials Project"}, {"formula": "ZrO2", "space_group": "P2_1/c", "share_of_atoms": 0.429, "formation_energy_eV_per_atom": -3.742, "structure_is_from": "the Materials Project"}], "energy_above_that_mixture_meV_per_atom": 91}, "structure": {"cell": {"a": 5.751, "c": 10.46}, "sites": [["Na", "2c", 0, 0, 0.2895], ["Na", "2d", "1/3", "2/3", 0.0817], ["Zr", "1a", 0, 0, 0], ["Zr", "2d", "1/3", "2/3", 0.4738], ["Zr", "2d", "1/3", "2/3", 0.7782], ["O", "6i", 0.165, 0.835, 0.8783], ["O", "6i", 0.4899, 0.5101, 0.6232]], "relaxed_in": "r²SCAN", "before_relaxation": {"source": "a guess, made by putting other elements into another crystal's structure, and relaxing or resizing it with learned potentials", "space_group": "P-3m1", "cell": {"a": 5.742, "c": 10.496}, "sites": [["Na", "2c", 0, 0, 0.2897], ["Na", "2d", "1/3", "2/3", 0.0879], ["Zr", "1a", 0, 0, 0], ["Zr", "2d", "1/3", "2/3", 0.4738], ["Zr", "2d", "1/3", "2/3", 0.7784], ["O", "6i", 0.1646, 0.8354, 0.8777], ["O", "6i", 0.49, 0.51, 0.623]]}}, "notes_on_the_results": {"notes": ["Through its 9 O, Na1 shares faces with 4 Zr, edges with 3 Na and 6 Zr, and corners with 9 Na. Through its 9 O, Na2 shares faces with 3 Na and 4 Zr, edges with 3 Na and 3 Zr, and corners with 9 Na. Through its 6 O, Zr1 shares faces with 8 Na, and corners with 6 Zr (Zr–O–Zr 174°). Through its 6 O, Zr2 shares a face with 1 Zr, edges with 6 Na and 3 Zr, and corners with 3 Zr (Zr–O–Zr 164°). Through its 6 O, Zr3 shares faces with 4 Na and 1 Zr, edges with 3 Na, and corners with 6 Zr (Zr–O–Zr 164 to 174°).", "The relaxed crystal is itself among the listed phases, one built by analogy with a form of K₄Zr₅O₁₂.", "No moments survive from a start with parallel spins.", "The band gap is direct, at Γ."]}, "run_times": {"relaxation_and_ground_state": ["The learned potential PET-MAD, first guess at the structure, which DFT may not use (21 atoms): 14 s on 4 vCPUs (Intel Xeon).", "r²SCAN single point, 2 runs (21 atoms): 10 s (196 k-points) and 11 s (36 k-points, spin-polarised) on 4 vCPUs (AMD EPYC).", "r²SCAN relaxation (21 atoms, 36 k-points, 6 steps): 9 s on 4 vCPUs (AMD EPYC).", "r²SCAN single point with band energies (21 atoms, 36 k-points, bands at 46 k-points): 5 s on 16 vCPUs (AMD EPYC).", "r²SCAN single point with band energies (21 atoms, 36 k-points, bands at 4 k-points): 5 s on 4 vCPUs (AMD EPYC).", "Together these used 4.6 vCPU-minutes."]}}